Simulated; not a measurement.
{"formula": "SiO2", "space_group": "Cm", "property": "electronic permittivity and Born charges", "method": {"name": "HSE06 perturbation theory, with the ions held, on the structure from r²SCAN", "program": "dft", "known_error": "In our tests of HSE06 on 19 crystals without moments, the electronic permittivity was typically 2% from the measured one, and at worst 35% too low."}, "notes": ["The indices and the reflectance, at normal incidence, hold well below the gap and above the vibrations, and the polarisability is by Clausius and Mossotti's relation. A single permittivity is a mean over directions, and the single index and the reflectance follow from the mean electronic permittivity. The principal indices are listed lowest first, and the birefringence is their spread.", "Tensors have x along a and y in the plane of a and b, and a Born tensor is that of the atom at its site's listed position, with a row for each direction of the field. An element's sites are numbered in the structure's order.", "The structure's stability wasn't tested in HSE06.", "The remaining notes are on the crystal's structure and ground state.", "A real form can lie above another if it is made at high pressure or temperature. DFT can also misrank two forms, as r²SCAN puts rutile above anatase, and hcp Co above bcc.", "The gap in r²SCAN is typically 20 to 30% too narrow, by our tests."], "caution": "The crystal's structure or ground state is in some doubt; see the notes after the results.", "structure": {"cell": {"a": 10.437, "b": 15.082, "c": 8.926, "beta": 105.6}, "sites": [["Si", "4b", 0, 0.1022, 0], ["Si", "4b", 0.0474, 0.2563, 0.7947], ["Si", "4b", 0.0985, 0.102, 0.3596], ["Si", "4b", 0.2077, 0.3975, 0.0193], ["Si", "4b", 0.2513, 0.2448, 0.5845], ["Si", "4b", 0.3054, 0.398, 0.3781], ["O", "2a", 0.0327, 0, 0.9714], ["O", "2a", 0.1469, 0, 0.3822], ["O", "2a", 0.6618, 0, -0.0016], ["O", "2a", 0.7705, 0, 0.4044], ["O", "4b", 0.0576, 0.1632, 0.8862], ["O", "4b", 0.069, 0.1291, 0.1785], ["O", "4b", 0.091, 0.3364, 0.9174], ["O", "4b", 0.1439, 0.2516, 0.6827], ["O", "4b", 0.2134, 0.1645, 0.4612], ["O", "4b", 0.237, 0.3696, 0.2001], ["O", "4b", 0.2494, 0.3373, 0.4934], ["O", "4b", 0.3407, 0.3839, 0.9617], ["O", "4b", 0.3968, 0.2254, 0.6964], ["O", "4b", 0.4649, 0.3856, 0.4165]], "relaxed_in": "r²SCAN", "starting_structure": "a measured one from the Crystallography Open Database"}, "values": {"electronic_permittivity": 1.85, "refractive_index": 1.36, "principal_refractive_indices": [1.35, 1.364, 1.368], "birefringence": 0.019, "reflectance_below_the_gap": 0.023, "electronic_polarisability_Å3_per_formula_unit": 2.98, "electronic_permittivity_tensor": [[1.82, 0, 0], [0, 1.86, 0], [0, 0, 1.87]], "born_charges_e": [{"site": "Si1", "mean": 3.14, "tensor": [[2.84, 0.28, -0.15], [0.25, 3.33, -0.41], [-0.23, -0.27, 3.24]]}, {"site": "Si2", "mean": 3.43, "tensor": [[3.61, 0.71, 0.05], [0.32, 3.16, 0.19], [0.04, -0.03, 3.53]]}, {"site": "Si3", "mean": 3.16, "tensor": [[2.9, 0.31, 0.11], [0.29, 3.35, 0.41], [0.27, 0.3, 3.21]]}, {"site": "Si4", "mean": 3.16, "tensor": [[2.92, 0.31, 0.11], [0.31, 3.35, 0.42], [0.27, 0.29, 3.21]]}, {"site": "Si5", "mean": 3.44, "tensor": [[3.61, 0.69, 0.14], [0.33, 3.16, 0.2], [-0.07, -0.02, 3.54]]}, {"site": "Si6", "mean": 3.14, "tensor": [[2.85, 0.3, -0.16], [0.24, 3.32, -0.42], [-0.24, -0.26, 3.24]]}, {"site": "O1", "mean": -1.57, "tensor": [[-0.95, 0, 0.08], [0, -2.72, 0], [0.08, 0, -1.04]]}, {"site": "O2", "mean": -1.58, "tensor": [[-0.98, 0, -0.06], [0, -2.73, 0], [-0.07, 0, -1.01]]}, {"site": "O3", "mean": -1.58, "tensor": [[-0.98, 0, -0.06], [0, -2.76, 0], [-0.07, 0, -1.01]]}, {"site": "O4", "mean": -1.57, "tensor": [[-0.96, 0, 0.08], [0, -2.71, 0], [0.08, 0, -1.04]]}, {"site": "O5", "mean": -1.66, "tensor": [[-1.26, -0.66, 0.45], [-0.53, -2.03, 0.82], [0.4, 0.88, -1.68]]}, {"site": "O6", "mean": -1.57, "tensor": [[-0.94, -0.13, -0.06], [-0.1, -1.1, 0.01], [-0.09, 0.01, -2.67]]}, {"site": "O7", "mean": -1.67, "tensor": [[-1.34, -0.7, -0.53], [-0.6, -1.93, -0.93], [-0.46, -0.88, -1.75]]}, {"site": "O8", "mean": -1.73, "tensor": [[-2.45, -0.08, 0.91], [-0.05, -0.96, -0.15], [1.01, -0.15, -1.77]]}, {"site": "O9", "mean": -1.67, "tensor": [[-1.31, -0.69, -0.51], [-0.57, -1.94, -0.93], [-0.42, -0.88, -1.74]]}, {"site": "O10", "mean": -1.57, "tensor": [[-0.95, -0.14, -0.06], [-0.1, -1.1, 0], [-0.08, 0, -2.66]]}, {"site": "O11", "mean": -1.67, "tensor": [[-1.27, -0.69, 0.46], [-0.56, -2.03, 0.83], [0.43, 0.88, -1.7]]}, {"site": "O12", "mean": -1.54, "tensor": [[-2.44, -0.01, 0.09], [-0.02, -1.07, -0.15], [0.08, -0.15, -1.11]]}, {"site": "O13", "mean": -1.71, "tensor": [[-2.4, 0.01, -0.95], [0, -0.98, 0], [-0.98, 0, -1.73]]}, {"site": "O14", "mean": -1.54, "tensor": [[-2.44, 0.01, 0.08], [0.02, -1.07, 0.15], [0.07, 0.14, -1.11]]}]}, "measured": ["Measured on SiO2 (phase not stated): electronic permittivity 2.3 (from n squared).", "Measured on SiO2 (amorphous): electronic permittivity 2.15 (high-frequency dielectric constant).", "Measured on SiO2 (amorphous): electronic permittivity 2.25.", "Measured on SiO2 (amorphous, fused quartz): refractive index 1.46 (visible).", "Measured on SiO2 (tridymite): refractive index 1.47 (at 589 nm).", "Measured on SiO2 (quartz, P3121): refractive index 1.553 (at 589.3 nm, 293 K).", "Measured on SiO2 (quartz, P3121): size of the birefringence 0.0087 (single crystal, at 1053 nm).", "Measured on SiO2 (quartz, P3121): size of the birefringence 0.009 (approximate value)."], "ground_state": {"method": "r²SCAN", "program": "dft", "energy_above_hull_meV_per_atom": 21, "magnetic_order": "none"}, "notes_on_the_results": {"notes": ["The remaining notes are on the crystal's structure and ground state.", "The crystal's relaxation moved far from the starting structure.", "The crystal lies 21 meV per atom above another structure of this formula, a measured one (COD 9005017) in space group P3_221."]}, "run_times": {"this_property": ["HSE06 single point (36 atoms, 5 k-points): 43 s on 16 vCPUs (Intel Xeon).", "HSE06 DFPT permittivity and Born charges with their ground state (36 atoms, 5 k-points, further k-points of its own for the field's response): 70 s on 32 vCPUs (Intel Xeon).", "Together these used 49 vCPU-minutes."]}}